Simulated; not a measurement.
{"series": "SiH3N(CH3)2*, on the clean faces of conductors", "what_changes": "the face", "about": "These values are gathered from the members' own records, and the series may have further members that aren't given here. A pair of members is compared in the methods that have both. The methods disagree on it if two put it in opposite orders, each by more than any stated margin, and it's otherwise too close to tell if one is within that margin. Signs are counted likewise. A percentage is null where the mean size is within the margin. Agreement between methods doesn't show that they're right.", "quantities": [{"quantity": "the energy of SiH3N(CH3)2(g) → SiH3N(CH3)2*, in eV", "methods_and_checks": ["Plane-wave PAW DFT. rev-vdW-DF2 made the structures and vibrations, from starts that learned potentials proposed, and r²SCAN+rVV10, optB88-vdW and RPBE are single points on those structures. optB88-vdW is close kin to rev-vdW-DF2, so their agreement shows little, and RPBE has no dispersion, so it binds large fragments too weakly. A star marks what is adsorbed. Each fragment is alone in its cell on a clean face, where a film that grows is crowded and rough. Energies are electronic, with no zero-point energy unless they say so. Against 9 binding energies of H, O and small molecules on Ru, Rh and Ir, derived from measurements, the mean absolute error was 0.33 eV (29% of the mean size) in rev-vdW-DF2, 0.49 (43%) in r²SCAN+rVV10, 0.33 (29%) in optB88-vdW and 0.29 (25%) in RPBE. In rev-vdW-DF2, all of them were too strong. RPBE's error is mostly that of NH₃ and two alkanes, which it binds too weakly or not at all. In rev-vdW-DF2, 7 differences between them of over 0.2 eV (0.61 on average) were 25% off, and 100% had the right sign. So rev-vdW-DF2 missed our pass mark (0.2 eV and 25%, with differences under 50% off and 85% right in sign). Trends between faces are barely tested. No measured case had a halogen, a precursor or a large ligand, or was on Mo or a compound."], "members": [{"member": "C49-TiSi₂(021)", "note": "It moves an atom of the slab by 1.05 Å, so it doesn't simply lie on the face as that was cut.", "rev-vdW-DF2": -1.29, "r²SCAN+rVV10": -1.37, "optB88-vdW": -1.17, "RPBE": -0.02}, {"member": "C54-TiSi₂(111)", "note": "In DFT 1 of its 5 starts didn't stay whole, and the lowest of those became SiH2N(CH3)2* + H*, so this minimum may be a high and short-lived one, whose energy is no guide to how strongly the face binds it.", "rev-vdW-DF2": -1.03, "r²SCAN+rVV10": -1.1, "optB88-vdW": -0.96, "RPBE": -0.02}, {"member": "C54-TiSi₂(131)", "note": "In DFT 1 of its 5 starts didn't stay whole, and the lowest of those became SiH2N(CH3)2* + H*, so this minimum may be a high and short-lived one, whose energy is no guide to how strongly the face binds it.", "rev-vdW-DF2": -1.84, "r²SCAN+rVV10": -1.94, "optB88-vdW": -1.78, "RPBE": -0.63}, {"member": "CoSi(100)", "note": "In DFT 2 of its 5 starts didn't stay whole, and the lowest of those became SiH2N(CH3)2* + H*, so this minimum may be a high and short-lived one, whose energy is no guide to how strongly the face binds it.", "rev-vdW-DF2": -2.05, "r²SCAN+rVV10": -2.34, "optB88-vdW": -1.97, "RPBE": -0.81}, {"member": "CoSi₂(110)", "rev-vdW-DF2": -0.93, "r²SCAN+rVV10": -1.09, "optB88-vdW": -0.97, "RPBE": 0.11}, {"member": "CoSi₂(111)", "rev-vdW-DF2": -1.0, "r²SCAN+rVV10": -1.15, "optB88-vdW": -1.03, "RPBE": 0.07}, {"member": "CsCl-type RuSi(110)", "rev-vdW-DF2": -2.11, "r²SCAN+rVV10": -2.32, "optB88-vdW": -1.94, "RPBE": -0.89}, {"member": "HfSi(210)", "rev-vdW-DF2": -1.79, "r²SCAN+rVV10": -1.91, "optB88-vdW": -1.76, "RPBE": -0.61}, {"member": "IrSi(011)", "note": "It has a pose 0.61 eV lower in rev-vdW-DF2 that counts as broken, though its Si–H distance is only 2.02 Å, so its energy depends on where a bond is taken to end. In DFT 1 of its 5 starts didn't stay whole, and the lowest of those became SiH2N(CH3)2* + H*, so this minimum may be a high and short-lived one, whose energy is no guide to how strongly the face binds it.", "rev-vdW-DF2": -1.49, "r²SCAN+rVV10": -1.75, "optB88-vdW": -1.49, "RPBE": -0.35}, {"member": "MnP-type RhSi(011)", "note": "In DFT 1 of its 5 starts didn't stay whole, and the lowest of those became SiH2N(CH3)2* + H*, so this minimum may be a high and short-lived one, whose energy is no guide to how strongly the face binds it.", "rev-vdW-DF2": -1.76, "r²SCAN+rVV10": -1.98, "optB88-vdW": -1.7, "RPBE": -0.62}, {"member": "Mo(110)", "note": "In DFT 1 of its 2 starts didn't stay whole, and the lowest of those became SiH2N(CH3)2* + H*, so this minimum may be a high and short-lived one, whose energy is no guide to how strongly the face binds it.", "rev-vdW-DF2": -3.0, "r²SCAN+rVV10": -3.34, "optB88-vdW": -2.87, "RPBE": -1.75}, {"member": "Mo(111)", "note": "In DFT 1 of its 3 starts didn't stay whole, and the lowest of those became SiH2N(CH3)2* + H*, so this minimum may be a high and short-lived one, whose energy is no guide to how strongly the face binds it.", "rev-vdW-DF2": -2.28, "r²SCAN+rVV10": -2.56, "optB88-vdW": -2.23, "RPBE": -1.17}, {"member": "Mo(321)", "note": "In DFT 1 of its 5 starts didn't stay whole, and the lowest of those became SiH2N(CH3)2* + H*, so this minimum may be a high and short-lived one, whose energy is no guide to how strongly the face binds it.", "rev-vdW-DF2": -2.99, "r²SCAN+rVV10": -3.34, "optB88-vdW": -2.79, "RPBE": -1.71}, {"member": "Mo₃Si(110)", "rev-vdW-DF2": -2.26, "r²SCAN+rVV10": -2.46, "optB88-vdW": -2.1, "RPBE": -1.1}, {"member": "Mo₅Si₃(110)", "note": "In DFT 2 of its 5 starts didn't stay whole, and the lowest of those became SiH2N(CH3)2* + H*, so this minimum may be a high and short-lived one, whose energy is no guide to how strongly the face binds it.", "rev-vdW-DF2": -1.5, "r²SCAN+rVV10": -1.64, "optB88-vdW": -1.41, "RPBE": -0.54}, {"member": "NbSi₂(10-12)", "note": "In DFT 2 of its 3 starts didn't stay whole, and the lowest of those became SiH2N(CH3)2* + H*, so this minimum may be a high and short-lived one, whose energy is no guide to how strongly the face binds it.", "rev-vdW-DF2": -1.71, "r²SCAN+rVV10": -1.84, "optB88-vdW": -1.52, "RPBE": -0.55}, {"member": "NiSi(010)", "note": "In DFT 1 of its 5 starts didn't stay whole, and the lowest of those became SiH2N(CH3)2* + H*, so this minimum may be a high and short-lived one, whose energy is no guide to how strongly the face binds it.", "rev-vdW-DF2": -1.71, "r²SCAN+rVV10": -2.05, "optB88-vdW": -1.55, "RPBE": -0.4}, {"member": "NiSi(111)", "note": "In DFT 1 of its 5 starts didn't stay whole, and the lowest of those became SiH2N(CH3)2* + H*, so this minimum may be a high and short-lived one, whose energy is no guide to how strongly the face binds it.", "rev-vdW-DF2": -1.21, "r²SCAN+rVV10": -1.4, "optB88-vdW": -1.24, "RPBE": -0.09}, {"member": "NiSi₂(111)", "rev-vdW-DF2": -0.93, "r²SCAN+rVV10": -1.06, "optB88-vdW": -0.97, "RPBE": 0.16}, {"member": "PtSi(011)", "rev-vdW-DF2": -1.39, "r²SCAN+rVV10": -1.63, "optB88-vdW": -1.43, "RPBE": -0.31}, {"member": "ScSi(010)", "note": "In DFT 1 of its 5 starts didn't stay whole, and the lowest of those became SiH2N(CH3)2* + H*, so this minimum may be a high and short-lived one, whose energy is no guide to how strongly the face binds it.", "rev-vdW-DF2": -1.72, "r²SCAN+rVV10": -1.85, "optB88-vdW": -1.73, "RPBE": -0.61}, {"member": "TaSi₂(10-12)", "note": "In DFT 1 of its 3 starts didn't stay whole, and the lowest of those became SiH2N(CH3)2* + H*, so this minimum may be a high and short-lived one, whose energy is no guide to how strongly the face binds it.", "rev-vdW-DF2": -1.66, "r²SCAN+rVV10": -1.82, "optB88-vdW": -1.48, "RPBE": -0.51}, {"member": "TiSi(210)", "rev-vdW-DF2": -1.65, "r²SCAN+rVV10": -1.72, "optB88-vdW": -1.6, "RPBE": -0.42}, {"member": "Ti₅Si₃(0001)", "note": "It has no spin in r²SCAN+rVV10, which would make the slab a stronger magnet. Its energy includes rev-vdW-DF2's change with spin less the clean slab's, of -0.01 eV. It had the program's warning on its electronic state: unconfirmed state.", "rev-vdW-DF2": -3.05, "r²SCAN+rVV10": -3.24, "optB88-vdW": -2.97, "RPBE": -1.79}, {"member": "W(110)", "rev-vdW-DF2": -3.28, "r²SCAN+rVV10": -3.77, "optB88-vdW": -3.11, "RPBE": -2.05}, {"member": "ZrSi₂(021)", "rev-vdW-DF2": -1.38, "r²SCAN+rVV10": -1.54, "optB88-vdW": -1.26, "RPBE": -0.08}, {"member": "hexagonal MoSi₂(10-11)", "rev-vdW-DF2": -0.7, "r²SCAN+rVV10": -0.74, "optB88-vdW": -0.76, "RPBE": 0.27}, {"member": "tetragonal MoSi₂(110)", "note": "In DFT 1 of its 5 starts didn't stay whole, and the lowest of those became SiH2N(CH3)2* + H*, so this minimum may be a high and short-lived one, whose energy is no guide to how strongly the face binds it.", "rev-vdW-DF2": -1.8, "r²SCAN+rVV10": -1.9, "optB88-vdW": -1.71, "RPBE": -0.54}, {"member": "tetragonal MoSi₂(112)", "rev-vdW-DF2": -1.28, "r²SCAN+rVV10": -1.38, "optB88-vdW": -1.3, "RPBE": -0.22}, {"member": "tetragonal WSi₂(112)", "rev-vdW-DF2": -1.31, "r²SCAN+rVV10": -1.43, "optB88-vdW": -1.33, "RPBE": -0.24}, {"member": "δ-Ni₂Si(100)", "note": "In DFT 1 of its 5 starts didn't stay whole, and the lowest of those became SiH2N(CH3)2* + H*, so this minimum may be a high and short-lived one, whose energy is no guide to how strongly the face binds it.", "rev-vdW-DF2": -2.26, "r²SCAN+rVV10": -2.56, "optB88-vdW": -2.16, "RPBE": -1.14}], "agreement": {"margin": 0.05, "all methods but RPBE": {"on_each_member's_sign": {"agree": 31, "disagree": 0}, "on_each_pair's_order": {"agree": 414, "disagree": 12, "too_close_to_tell": 39}}, "all methods": {"on_each_member's_sign": {"agree": 25, "disagree": 4, "too_close_to_tell": 2}, "on_each_pair's_order": {"agree": 403, "disagree": 20, "too_close_to_tell": 42}}, "r²SCAN+rVV10 against rev-vdW-DF2": {"on_each_member's_sign": {"agree": 31, "disagree": 0}, "on_each_pair's_order": {"agree": 424, "disagree": 4, "too_close_to_tell": 37}, "mean_difference": -0.189, "mean_absolute_difference_as_percent_of_the_mean_size": 10.8, "mean_absolute_difference_in_changes_between_members_as_percent_of_their_mean_size": 15.5}, "optB88-vdW against rev-vdW-DF2": {"on_each_member's_sign": {"agree": 31, "disagree": 0}, "on_each_pair's_order": {"agree": 423, "disagree": 3, "too_close_to_tell": 39}, "mean_difference": 0.0668, "mean_absolute_difference_as_percent_of_the_mean_size": 4.9, "mean_absolute_difference_in_changes_between_members_as_percent_of_their_mean_size": 12.7}, "RPBE against rev-vdW-DF2": {"on_each_member's_sign": {"agree": 25, "disagree": 4, "too_close_to_tell": 2}, "on_each_pair's_order": {"agree": 419, "disagree": 6, "too_close_to_tell": 40}, "mean_difference": 1.15, "mean_absolute_difference_as_percent_of_the_mean_size": 65.9, "mean_absolute_difference_in_changes_between_members_as_percent_of_their_mean_size": 15.2}}}]}